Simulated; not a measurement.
{"material": "amorphous Ge₄₉Te₃₃Se₁₈", "nominal_atomic_percent": {"Ge": 49.0, "Se": 18.0, "Te": 33.0}, "how_its_cells_were_made": "A learned potential (a NEP) cooled 6 melts of about 100 atoms (starting temperature 1200 K) at 0.7 to 6.3 K/ps, under 0.3 GPa, and another, PET-MAD, annealed them. VASP, in r²SCAN+rVV10 without spin, then relaxed each glass's atoms and volume at 0 K. The melts were cooled under a load, which was chosen to bring six trial glasses near their measured densities. So fast a quench leaves more disorder than a real glass has, and the composition may really crystallise or unmix.", "remarks": ["Some of these results are doubtful; see the notes after them."], "cell": "Number 3 of 5. One cell's values scatter about the glass's.", "atoms_in_the_cell": {"Ge": 49, "Se": 18, "Te": 33}, "structure": {"method": "A learned potential's quench, last relaxed in r²SCAN+rVV10 by our DFT code.", "cubic_cell_side_angstrom": 14.254, "positions_angstrom": {"Ge": [[8.55, 7.16, 2.2], [9.34, 12.36, 0.87], [4.67, 11.81, 3.51], [12.5, 0.96, 5.5], [3.11, 1.24, 0.59], [3.2, 5.77, 13.58], [11.43, 10.14, 13.61], [6.01, 2.82, 12.73], [13.84, 4.44, 4.41], [9.67, 4.34, 9.52], [14.18, 5.04, 1.41], [4.83, 8.2, 11.9], [5.99, 4.98, 0.73], [7.72, 11.59, 5.72], [12.06, 0.63, 13.09], [6.3, 5.74, 4.52], [0.18, 4.57, 8.26], [7.89, 0.63, 10.62], [5.92, 9.15, 8.78], [12.21, 12.92, 11.52], [9.18, 1.65, 1.81], [2.08, 7.98, 8.47], [1.18, 10.88, 1.92], [0.47, 12.9, 4.9], [14.06, 0.32, 8.21], [11.02, 7.16, 0.94], [4.23, 0.15, 9.9], [2.21, 2.14, 4.63], [5.33, 12.7, 11.85], [8.29, 13.7, 2.85], [4.18, 3.51, 7.14], [8.38, 5.63, 6.03], [14.15, 9.56, 5.25], [5.5, 8.93, 6.32], [13.1, 10.92, 9.97], [14.25, 8.09, 13.26], [9.87, 10.53, 7.38], [6.8, 6.81, 9.14], [4.22, 2.79, 3.25], [3.73, 10.23, 5.17], [7.52, 10.52, 10.04], [4.97, 8.49, 1.91], [4.84, 5.6, 8.24], [12.27, 7.62, 8.47], [1.99, 0.5, 11.76], [9.96, 2.03, 10.43], [3.04, 1.61, 8.26], [11.47, 4.38, 3.6], [7.25, 12.87, 9.27]], "Se": [[6.3, 13.42, 4.37], [2.22, 4.21, 5.89], [11.45, 7.85, 12.8], [8.86, 13.0, 7.49], [9.81, 9.95, 9.78], [3.53, 2.67, 12.84], [5.54, 10.95, 1.51], [0.97, 2.24, 9.37], [13.46, 11.41, 3.36], [8.73, 3.68, 7.43], [6.63, 7.35, 0.27], [4.06, 6.99, 6.4], [8.62, 7.36, 7.65], [2.68, 0.4, 6.21], [5.31, 13.26, 7.99], [5.41, 1.49, 1.7], [10.55, 2.47, 12.66], [7.73, 4.81, 2.62]], "Te": [[7.1, 0.21, 13.1], [6.7, 10.2, 12.51], [1.81, 11.13, 6.67], [0.91, 12.72, 9.97], [12.15, 5.26, 9.97], [12.54, 3.47, 6.62], [3.64, 5.26, 2.25], [5.96, 2.29, 9.94], [11.34, 14.21, 1.35], [3.74, 9.89, 10.0], [10.44, 6.58, 4.59], [3.24, 12.97, 13.52], [0.56, 5.32, 13.02], [10.09, 2.23, 4.3], [7.97, 5.67, 11.15], [12.49, 11.24, 7.29], [14.15, 6.98, 6.62], [7.15, 8.57, 4.21], [9.8, 11.93, 12.45], [2.94, 8.58, 13.84], [0.14, 1.59, 13.56], [11.47, 0.25, 9.24], [9.94, 12.39, 4.39], [14.25, 8.4, 10.29], [13.76, 11.22, 13.44], [10.43, 10.11, 1.77], [14.16, 1.82, 3.39], [2.92, 5.81, 10.0], [11.49, 4.44, 0.94], [13.52, 7.68, 1.94], [5.92, 2.82, 5.28], [2.5, 13.18, 2.98], [2.24, 8.75, 3.63]]}}, "density": {"method": "The volume that VASP's r²SCAN+rVV10 gave after the learned potential's quench.", "known_error": "It was about 4% under the measured density in 32 chalcogenide glasses and films.", "g_per_cm3": 5.27}, "thermal_conductivity": {"method": "Calculated by the harmonic theory of Allen and Feldman, in r²SCAN+rVV10 without spin, by our plane-wave PAW DFT code. That relaxed the cell's atoms again at its volume, to 0.003 eV/Å, and found its force constants by perturbation theory, at 300 eV and Γ. They were interpolated to 4×4×4 wavevectors, with the long-ranged forces of the Born charges. A mode's diffusivity sums its couplings to the others by the heat flux, and we gave that sum's delta function a Gaussian's standard deviation of 0.35 meV, which is four spacings of the lower half of the modes. The modes have Bose–Einstein statistics, and the structure is frozen at every temperature. Anharmonicity, the long free paths of sound waves, any electrons' heat and a film's interfaces are left out.", "known_error": "It usually reads low, and it failed its check on changes. For about 35 chalcogenide glasses and films at room temperature, it gave a median of about 0.75 of the measured value, and 0.6 to 1.15 for eight in ten. Most bulk selenides read about 0.7, as did Ge₂Sb₂Te₅, the best-measured film, while one laboratory's films and two Te-rich glasses mostly read high. It followed the changes among bulk Ge–Ga–Se glasses, but among like tellurides it did worse than assuming none. Other temperatures are unchecked, and many such glasses soften or crystallise below 600 K.", "at_300_k_w_per_m_k": 0.188, "along_x_y_and_z_at_300_k_w_per_m_k": [0.199, 0.182, 0.182], "by_temperature_w_per_m_k": {"100 K": 0.17, "150 K": 0.18, "200 K": 0.184, "250 K": 0.186, "300 K": 0.188, "400 K": 0.189, "500 K": 0.189, "600 K": 0.19}}, "dielectric_response": {"method": "Perturbation theory in r²SCAN+rVV10 by our DFT code, on one shifted k-point, with the ions' part from the harmonic modes at Γ. One soft mode can dominate that part in a cell.", "known_error": "These weren't checked against measurements, and defect levels in a quenched cell's gap can inflate them. In 99 chalcogenide cells the electronic constant was a median 6% above that of a method in VASP, and the static one 9%. In this cell, the program warned that the k-points may be too few for this response.", "electronic_dielectric_constant": 18.2, "static_dielectric_constant": 41.5, "mean_born_charges_e": {"Ge": 2.25, "Se": -2.34, "Te": -2.06}}, "notes_on_the_results": {"remarks": ["1 of the 6 melts showed Bragg peaks at first, and ended amorphous only when cooled again, faster.", "1 of the 6 melts ended with crystallites or stacked layers, and is left out."]}, "run_times": ["r²SCAN+rVV10 relaxation, perturbation theory with a field and Allen–Feldman sums in our DFT code (100 atoms): 1,057 s on 16 vCPUs (AMD EPYC)."]}